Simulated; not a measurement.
{"formula": "V4W3Fe", "space_group": "P4/mmm", "property": "relaxed structure and formation energy", "method": {"name": "r²SCAN", "program": "dft", "known_error": "On magnetic metals in our tests, it missed measured formation enthalpies by 0.08 eV per atom and volumes by 2% on average. Its competing phases and elements may have used any of our builds. Put on one zero, their energies agreed within 0.13 meV per atom in nine of ten, but about one magnetic run in fifty ended in another state."}, "notes": ["A learned potential took the relaxation's first steps, and DFT finished it. No distortion of lower symmetry was looked for, except any that an order of spins or orbitals brings, so the crystal may be unstable against one.", "The values with spin–orbit coupling rest on a further run, with no atom moved and the spins started along c. All the others leave it out.", "The hull is built from a list of measured and predicted phases of these elements, in the same method. Most of those were relaxed by a learned potential and then loosely by DFT, which in a few left the potential's cell as it was.", "In our tests the cohesive energies of 22 transition metals missed by 0.4 eV per atom on average, and a compound carries its elements' errors in proportion.", "The states at the Fermi level are averaged over about 0.1 eV.", "A label such as V1 counts that element's sites, in the structure's order.", "The formation energy is relative to bcc V, bcc W and ferromagnetic bcc Fe.", "Our list of phases has no other structure of this formula, so none was compared.", "r²SCAN puts the magnetic metals Cr, Fe and Co too low in energy beside many of their compounds, so one that has been made can seem unstable, most of all where that element is among its competing phases. In our tests, the formation energies of CoSb, Co₂P, Zr₂Co, HfCo₂, FeGe, FeSi and Cr₃Si lay about 0.1 to 0.2 eV per atom above measured ones, but those of Pt's alloys with Cr or Fe (CrPt₃, FePt, FePt₃ and Fe₃Pt) lay about as far below.", "r²SCAN can give a metal moments that are too large, or that the real one lacks, and can choose the wrong order."], "caution": "Some of these results are doubtful; see the notes after them.", "structure": {"cell": {"a": 3.045, "c": 12.094}, "sites": [["V", "2g", 0, 0, 0.128], ["V", "2g", 0, 0, 0.3811], ["W", "1c", 0.5, 0.5, 0], ["W", "2h", 0.5, 0.5, 0.2552], ["Fe", "1d", 0.5, 0.5, 0.5]], "relaxed_in": "r²SCAN", "before_relaxation": {"source": "a calculated one from the Alexandria database", "space_group": "P4/mmm", "cell": {"a": 3.045, "c": 12.139}, "sites": [["V", "2g", 0, 0, 0.1292], ["V", "2g", 0, 0, 0.3837], ["W", "1c", 0.5, 0.5, 0], ["W", "2h", 0.5, 0.5, 0.2568], ["Fe", "1d", 0.5, 0.5, 0.5]]}}, "values": {"formation_energy_eV_per_atom": -0.069, "energy_above_hull_meV_per_atom": 24, "cohesive_energy_eV_per_atom": 5.98, "band_gap_eV": 0.0, "states_at_fermi_level_per_eV_per_atom": 0.5, "unenhanced_sommerfeld_coefficient_mJ_per_K2_per_mol_of_atoms": 1.19, "density_g_per_cm3": 12.01, "volume_Å3_per_atom": 14.02, "magnetic_order": "antiferromagnetic", "kind_of_order_is_decided_in_this_method": false, "net_moment_μB_per_formula_unit": 0.0, "formation_energy_with_spin_orbit_eV_per_atom": -0.061, "band_gap_with_spin_orbit_eV": 0.0, "states_at_fermi_level_with_spin_orbit_per_eV_per_atom": 0.53, "dimensions_of_bonding": 3, "is_polar": false, "nearest_neighbours_Å": {"V–Fe": 2.59, "V–W": 2.64}, "neighbours": {"V1": "8 W at 2.65 Å and 6 V (4 at 3.05, 1 at 3.06 and 1 at 3.10 Å)", "V2": "4 Fe at 2.59 Å, 4 W at 2.64 Å and 6 V (1 at 2.88, 4 at 3.05 and 1 at 3.06 Å)", "W1": "8 V at 2.65 Å and 6 W (4 at 3.05 and 2 at 3.09 Å)", "W2": "8 V (4 at 2.64 and 4 at 2.65 Å), 1 Fe at 2.96 Å and 5 W (4 at 3.05 and 1 at 3.09 Å)", "Fe": "8 V at 2.59 Å, 2 W at 2.96 Å and 4 Fe at 3.05 Å"}, "lowest_mixture_of_other_formulas": [{"formula": "VW2", "space_group": "I4/mmm", "share_of_atoms": 0.562, "formation_energy_eV_per_atom": -0.096, "structure_is_from": "OQMD"}, {"formula": "V3Fe", "space_group": "P4/mmm", "share_of_atoms": 0.4, "formation_energy_eV_per_atom": -0.085, "structure_is_by_analogy": true}, {"formula": "VFe2", "space_group": "I4/mmm", "share_of_atoms": 0.037, "formation_energy_eV_per_atom": -0.127, "structure_is_by_analogy": true}], "energy_above_that_mixture_meV_per_atom": 24}, "notes_on_the_results": {"notes": ["The magnetic order is undecided, since the lowest states are too close to rank with confidence."]}, "run_times": {"relaxation_and_ground_state": ["The learned potential PET-OMat, first guess at the structure, which DFT may not use (8 atoms): 9 s on 4 vCPUs (AMD EPYC).", "r²SCAN single point, 2 runs (8 atoms, spin-polarised): 24 s (98 k-points) and 44 s (256 k-points, light settings) on 4 vCPUs (AMD EPYC).", "r²SCAN relaxation, 3 runs (spin-polarised): from 12 s (8 atoms, 324 k-points, 5 steps) to 23 s (16 atoms, 392 k-points, 4 steps) on 16 vCPUs (AMD EPYC), summing to 48 s.", "r²SCAN single point, 17 runs: from 8 s (8 atoms, 256 k-points, light settings) to 50 s (16 atoms, 128 k-points, spin-polarised, light settings) on 4 vCPUs (AMD EPYC), summing to 6.1 min.", "r²SCAN single point, 4 runs (16 atoms, spin-polarised): from 14 s (128 k-points, light settings) to 26 s (392 k-points) on 16 vCPUs (AMD EPYC), summing to 70 s.", "r²SCAN single point with band energies (16 atoms, 392 k-points, bands at 120 k-points, spin-polarised): 43 s on 16 vCPUs (AMD EPYC).", "r²SCAN single point with density of states (16 atoms, 98 k-points, 784-point k-mesh for the density of states, spin-polarised): 23 s on 16 vCPUs (AMD EPYC).", "r²SCAN+SOC single point with density of states (16 atoms, 98 k-points, 784-point k-mesh for the density of states): 69 s on 16 vCPUs (AMD EPYC).", "Together these used 97 vCPU-minutes."]}}